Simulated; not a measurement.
{"formula": "LaYNi2Ga2", "space_group": "P-3m1", "property": "plasma frequency and Fermi velocity", "method": {"name": "r²SCAN", "program": "The DFT code and BoltzTraP2 26.3.1", "known_error": "In our tests on 28 metals, its plasma frequencies missed the measured ones by 13% in the median and were mostly too high, most of all in the magnets Fe and FeSn, at 1.7 and 2.6 times the measured."}, "notes": ["BoltzTraP2 interpolated the bands from 564 irreducible k-points. The sums over the Fermi surface are at 300 K, without spin–orbit coupling. The plasma frequency is Drude's, unscreened. All electrons are taken to have one mean free path λ, which isn't calculated. Correlations that make electrons heavier are left out."], "structure": {"cell": {"a": 4.269, "c": 7.553}, "sites": [["La", "1a", 0, 0, 0], ["Y", "1b", 0, 0, 0.5], ["Ni", "2d", "1/3", "2/3", 0.2787], ["Ga", "2d", "1/3", "2/3", 0.7244]], "relaxed_in": "r²SCAN", "starting_structure": "a calculated one from the Alexandria database"}, "values": {"plasma_frequency_eV": 4.14, "rms_fermi_velocity_1e5_m_per_s": 3.65, "resistivity_times_mean_free_path_1e-16_ohm_m2": 11.4, "lowest_plasma_frequency_eV": 3.26, "highest_plasma_frequency_eV": 4.52, "resistivity_times_mean_free_path_along_best_axis_1e-16_ohm_m2": 10.3, "resistivity_times_mean_free_path_along_worst_axis_1e-16_ohm_m2": 14.3}, "ground_state": {"method": "r²SCAN", "program": "dft", "energy_above_hull_meV_per_atom": 62, "magnetic_order": "none"}, "notes_on_the_results": {"notes": ["The plasma frequency is 4.52 eV in the ab plane and 3.26 along c, with a root mean square of 4.14. On their own k-mesh, these sums have 0.98 states per eV and atom at the Fermi level.", "The resistivity times λ is 10.3 × 10⁻¹⁶ Ω m² in the ab plane and 14.3 along c, with a harmonic mean of 11.4."]}, "run_times": {"this_property": ["r²SCAN single point with band energies, 2 runs (6 atoms, 450 k-points): 16 s (bands at 84 k-points) and 17 s (bands at 211 k-points) on 4 vCPUs (AMD EPYC).", "r²SCAN single point with band energies, 3 runs (6 atoms, 450 k-points): from 8 s (bands at 320 k-points) to 12 s (bands at 564 k-points) on 16 vCPUs (AMD EPYC), summing to 30 s.", "BoltzTraP2, band interpolation and Boltzmann transport, 3 runs (6 atoms, 5 bands): from 5 s (84 irreducible k-points) to 7 s (564 irreducible k-points) on 4 vCPUs (AMD EPYC), summing to 18 s.", "Together these used 11 vCPU-minutes."]}}